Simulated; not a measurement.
{"formula": "Cs2CaPu3O12", "space_group": "P-1", "property": "phonon spectrum", "method": {"name": "harmonic phonons by finite displacements in r²SCAN", "program": "Our DFT code for the forces and phonopy 4.13 for the interpolation, with our own scripts for the force constants and sums", "known_error": "In our tests of r²SCAN, 11 of 136 crystals with a measured structure had an imaginary mode, and in 7 crystals whose lowest mode was at 20i to 73i cm⁻¹, VASP's lay within 9 cm⁻¹ of it."}, "notes": ["The force constants are from frozen waves at 8 distinct wavevectors, on a superlattice that is at least 15 Å across.", "The LO–TO splitting is from Born charges and ε∞ found by perturbation theory in our DFT code with PBEsol+U, on the crystal as relaxed in PBEsol+U, with a U of 4 eV on Pu, so the longitudinal modes and the highest frequency are less sure than the rest.", "The optical frequencies at Γ are without the shift of the longitudinal modes.", "The zone's boundary is listed only where a wave doubles the cell.", "The forces are those of its calculated ferrimagnetic order at 0 K.", "The dispersion's lines are in the reciprocal axes of the conventional cell, and run from Γ up to the wave that doubles the primitive cell. A point with * is interpolated, which is least sure for the lowest branches, and can make a real mode imaginary. At ζ = 0 the longitudinal modes have their shift for that direction.", "A negative frequency is an imaginary one.", "Wavevectors q are in the reciprocal axes of the conventional cell.", "The vibrations are calculated without spin–orbit coupling, which can shift them with such heavy atoms.", "We haven't tested the vibrations of any compound of Np, Pu, Am or Cm against measurement.", "The remaining notes are on the crystal's structure and ground state.", "A partly filled 5f shell has several states in r²SCAN, and a calculation can end in one that is up to 0.1 eV per atom above the lowest, with another gap and another ranking of the magnetic orders. An order of the 5f electrons can distort a crystal far more here than it really does: in our tests it strained a cubic one by 3.5%.", "r²SCAN puts the filled 5f levels of plutonium too high and the empty ones too low, so the real gap may be much wider than r²SCAN's, as it was by 1.5 to 2 eV in our tests of three dioxides.", "With spin–orbit coupling a gap in r²SCAN is usually too narrow, so it needn't be nearer the real one than the gap without.", "r²SCAN can choose the wrong magnetic order, or give one to a crystal that really has none."], "caution": "Some of these results are doubtful; see the notes after them.", "values": {"has_imaginary_modes": true, "most_imaginary_frequency_cm-1": -52, "most_imaginary_at": "q = (1/2, 0, 1/2)", "highest_frequency_cm-1": 845, "optical_frequencies_at_gamma_cm-1": [21, 23, 27, 28, 30, 37, 54, 76, 78, 85, 91, 107, 119, 137, 142, 190, 201, 201, 211, 218, 236, 243, 248, 250, 260, 265, 273, 287, 290, 302, 333, 333, 340, 341, 347, 351, 364, 369, 372, 384, 478, 479, 494, 528, 594, 702, 711, 733, 742, 744, 753], "highest_longitudinal_frequency_at_gamma_cm-1": 796, "frequencies_at_zone_boundary_cm-1": {"q = (1/2, 0, 1/2)": [-52, 18, 18, 30, 30, 31, 35, 40, 51, 53, 69, 75, 85, 93, 107, 121, 144, 151, 172, 174, 187, 215, 219, 239, 250, 252, 264, 278, 294, 299, 302, 304, 319, 328, 337, 337, 346, 346, 356, 362, 365, 372, 392, 440, 476, 530, 531, 601, 708, 714, 725, 742, 756, 808], "q = (1/2, 1/2, 1/2)": [-49, -15, 25, 27, 29, 31, 37, 40, 43, 49, 62, 71, 90, 96, 96, 128, 138, 147, 163, 189, 190, 202, 216, 239, 248, 264, 264, 271, 287, 288, 292, 297, 300, 331, 334, 334, 338, 349, 353, 357, 361, 372, 379, 479, 508, 524, 528, 595, 704, 715, 719, 732, 742, 845], "q = (1/2, 1/2, 0)": [-41, 16, 20, 28, 30, 30, 32, 40, 56, 60, 69, 72, 87, 101, 113, 116, 122, 151, 170, 188, 197, 209, 216, 227, 252, 253, 262, 284, 288, 293, 309, 311, 321, 324, 334, 336, 347, 354, 354, 358, 366, 371, 374, 448, 481, 498, 549, 598, 714, 725, 729, 741, 749, 814], "q = (0, 1/2, 1/2)": [-31, 15, 21, 24, 29, 30, 33, 40, 58, 60, 66, 76, 91, 105, 109, 121, 130, 157, 164, 168, 195, 201, 221, 229, 253, 262, 272, 283, 286, 299, 310, 314, 318, 319, 330, 334, 345, 348, 356, 358, 366, 373, 392, 394, 510, 522, 542, 599, 704, 721, 729, 736, 750, 815], "q = (1/2, 0, 0)": [16, 20, 20, 28, 31, 34, 35, 40, 42, 49, 66, 73, 81, 91, 116, 132, 147, 149, 149, 199, 206, 214, 223, 227, 231, 249, 269, 272, 287, 300, 303, 313, 315, 321, 334, 341, 343, 354, 357, 363, 363, 371, 395, 402, 500, 521, 570, 596, 705, 719, 738, 747, 753, 777], "q = (0, 0, 1/2)": [19, 20, 24, 29, 34, 35, 36, 38, 45, 52, 70, 75, 85, 86, 115, 131, 139, 143, 152, 203, 205, 209, 227, 230, 242, 247, 261, 274, 290, 290, 304, 314, 318, 328, 336, 344, 344, 353, 357, 359, 367, 372, 373, 444, 481, 494, 550, 615, 712, 730, 731, 749, 754, 779], "q = (0, 1/2, 0)": [19, 20, 22, 27, 34, 36, 37, 39, 40, 59, 76, 76, 83, 94, 116, 129, 129, 135, 163, 181, 202, 209, 225, 238, 250, 256, 262, 269, 287, 292, 303, 310, 314, 329, 339, 341, 343, 351, 357, 364, 367, 371, 386, 432, 492, 528, 537, 606, 715, 720, 725, 740, 744, 792]}, "dispersion_cm-1": {"(ζ, 0, 0)": {"ζ = 0": [0, 0, 0, 21, 23, 27, 30, 37, 38, 54, 76, 78, 87, 91, 107, 120, 137, 143, 190, 201, 201, 211, 218, 239, 243, 248, 250, 260, 265, 273, 287, 291, 302, 333, 336, 340, 342, 351, 362, 368, 372, 375, 384, 478, 494, 504, 594, 596, 702, 729, 733, 742, 744, 753], "ζ = 1/4*": [17, 18, 22, 24, 29, 32, 34, 38, 45, 56, 64, 67, 90, 92, 105, 121, 131, 156, 181, 198, 209, 212, 221, 227, 232, 250, 264, 269, 274, 285, 294, 300, 304, 327, 336, 338, 341, 352, 362, 363, 368, 372, 386, 457, 492, 510, 588, 595, 705, 717, 735, 744, 752, 767], "ζ = 1/2": [16, 20, 20, 28, 31, 34, 35, 40, 42, 49, 66, 73, 81, 91, 116, 132, 147, 149, 149, 199, 206, 214, 223, 227, 231, 249, 269, 272, 287, 300, 303, 313, 315, 321, 334, 341, 343, 354, 357, 363, 363, 371, 395, 402, 500, 521, 570, 596, 705, 719, 738, 747, 753, 777]}, "(0, ζ, 0)": {"ζ = 0": [0, 0, 0, 22, 27, 27, 30, 35, 37, 54, 76, 78, 85, 92, 108, 121, 137, 144, 190, 201, 201, 211, 218, 237, 243, 248, 250, 260, 265, 273, 287, 291, 302, 333, 333, 340, 342, 351, 364, 367, 372, 375, 384, 478, 494, 519, 528, 658, 702, 713, 733, 742, 744, 770], "ζ = 1/6*": [-12, 16, 21, 25, 26, 29, 31, 38, 42, 54, 71, 73, 86, 98, 108, 117, 139, 146, 183, 190, 207, 210, 223, 228, 245, 249, 260, 265, 272, 279, 290, 294, 302, 330, 332, 340, 343, 350, 363, 366, 371, 372, 384, 473, 495, 520, 528, 645, 706, 715, 731, 740, 744, 777], "ζ = 1/4*": [-8, 19, 21, 26, 27, 32, 34, 38, 50, 54, 66, 72, 85, 101, 107, 116, 136, 149, 173, 188, 206, 210, 226, 229, 247, 250, 264, 265, 279, 287, 291, 302, 304, 328, 331, 339, 344, 350, 361, 365, 368, 372, 383, 465, 494, 522, 528, 633, 709, 717, 729, 740, 744, 783], "ζ = 1/2": [19, 20, 22, 27, 34, 36, 37, 39, 40, 59, 76, 76, 83, 94, 116, 129, 129, 135, 163, 181, 202, 209, 225, 238, 250, 256, 262, 269, 287, 292, 303, 310, 314, 329, 339, 341, 343, 351, 357, 364, 367, 371, 386, 432, 492, 528, 537, 606, 715, 720, 725, 740, 744, 792]}, "(0, 0, ζ)": {"ζ = 0": [0, 0, 0, 23, 27, 28, 30, 34, 37, 54, 76, 78, 85, 96, 109, 119, 137, 143, 190, 201, 201, 211, 218, 239, 243, 248, 250, 260, 266, 273, 288, 291, 302, 333, 333, 340, 347, 351, 364, 365, 369, 373, 384, 478, 479, 494, 553, 655, 702, 727, 733, 742, 744, 753], "ζ = 1/8*": [-5, 13, 21, 24, 28, 28, 31, 37, 39, 54, 71, 73, 88, 97, 108, 117, 136, 145, 189, 200, 203, 210, 221, 235, 242, 246, 256, 258, 271, 279, 289, 293, 303, 332, 334, 339, 347, 351, 364, 364, 369, 373, 384, 478, 479, 490, 552, 650, 704, 726, 729, 741, 752, 756], "ζ = 1/4*": [12, 19, 22, 26, 28, 32, 35, 38, 51, 56, 66, 67, 87, 98, 106, 118, 133, 147, 181, 201, 205, 209, 225, 230, 243, 245, 257, 271, 276, 288, 293, 297, 307, 330, 334, 337, 347, 351, 361, 363, 368, 372, 383, 471, 480, 488, 550, 638, 707, 724, 730, 745, 753, 768], "ζ = 1/2": [19, 20, 24, 29, 34, 35, 36, 38, 45, 52, 70, 75, 85, 86, 115, 131, 139, 143, 152, 203, 205, 209, 227, 230, 242, 247, 261, 274, 290, 290, 304, 314, 318, 328, 336, 344, 344, 353, 357, 359, 367, 372, 373, 444, 481, 494, 550, 615, 712, 730, 731, 749, 754, 779]}}, "density_of_states": {"bin_width_cm-1": 50, "percent_of_modes": [15, 9, 7, 6, 8, 10, 13, 10, 1, 3, 3, 1, 1, 0, 9, 1, 1], "percent_imaginary": 1.6}, "mean_frequency_cm-1": null, "zero_point_energy_meV_per_atom": null, "vibrational_entropy_J_per_K_mol_atoms": null, "isochoric_heat_capacity_J_per_K_mol_atoms": null}, "structure": {"cell": {"a": 7.625, "b": 7.647, "c": 7.674, "alpha": 62.49, "beta": 63.49, "gamma": 62.93}, "sites": [["Cs", "2i", 0.393, 0.37, 0.3789], ["Ca", "1a", 0, 0, 0], ["Pu", "1b", 0, 0, 0.5], ["Pu", "1c", 0, 0.5, 0], ["Pu", "1d", 0.5, 0, 0], ["O", "2i", 0.0685, 0.708, 0.6621], ["O", "2i", 0.0715, 0.6485, 0.0763], ["O", "2i", 0.0915, 0.0541, 0.6515], ["O", "2i", 0.3051, 0.3169, 0.9261], ["O", "2i", 0.3181, 0.9289, 0.2901], ["O", "2i", 0.3516, 0.9274, 0.921]], "relaxed_in": "r²SCAN", "starting_structure": "a calculated one from the Alexandria database"}, "ground_state": {"method": "r²SCAN", "program": "our DFT code", "energy_above_hull_meV_per_atom": 22, "magnetic_order": "ferrimagnetic"}, "notes_on_the_results": {"notes": ["There are imaginary modes at 4 of the 8 wavevectors that were calculated. The lowest calculated mode is 52i cm⁻¹ at q = (1/2, 0, 1/2). It has 76% of its kinetic energy on O and 18% on Pu. O moves furthest. So the crystal would distort at 0 K, unless zero-point motion prevents it. Heat can make such a structure stable, which harmonic phonons can't show.", "The sums over the modes don't count as values, since they need every mode to be real. With every imaginary mode, which is 1.6% of all, taken as a real one of the same size, the sums over the zone give a mean frequency of 287 cm⁻¹, a zero-point energy of 53.4 meV per atom, and at 298 K an entropy of 29.8 and a heat capacity of 20.4 J/(K·mol of atoms). The lowest gap in the spectrum runs from 677 to 702 cm⁻¹.", "The remaining notes are on the crystal's structure and ground state.", "The crystal's relaxation began in space group R-3m with 18 atoms in the primitive cell, and didn't keep that symmetry.", "The ground state's moments on plutonium are the spins alone, without the orbital moments that spin–orbit coupling brings. The real moments on plutonium, and their order, may be quite different, or they may vanish.", "Against the structure on which the magnetic orders were first compared, the lowest one's relaxation strains the crystal by up to 1.5% and shifts atoms by up to 0.20 Å."]}, "run_times": {"this_property": ["Our DFT code, r²SCAN single point, 268 runs (spin-polarised): from 2.5 min (18 atoms, 192 k-points) to 36 min (36 atoms, 96 k-points) on 16 vCPUs, summing to 52 h.", "Our DFT code, PBEsol+U single point, 4 runs (spin-polarised): from 42 s (36 atoms, 18 k-points) to 3.7 min (36 atoms, 80 k-points) on 16 vCPUs (Intel Xeon), summing to 7.2 min.", "Our DFT code, PBEsol+U search for the lowest filling of the orbitals (36 atoms, 4 k-points, spin-polarised, light settings): 5.9 min on 4 vCPUs (Intel Xeon).", "Our DFT code, PBEsol+U relaxation, stopped by an error (36 atoms, 18 k-points, spin-polarised, 40 steps): 43 min on 16 vCPUs (Intel Xeon).", "Our DFT code, PBEsol+U relaxation (36 atoms, 18 k-points, spin-polarised, 3 steps): 2.7 min on 16 vCPUs (Intel Xeon).", "Our DFT code, PBEsol+U single point with band energies, 2 runs (18 atoms, 150 k-points, spin-polarised): 60 s (bands at 52 k-points) and 71 s (bands at 155 k-points) on 16 vCPUs (Intel Xeon).", "Our DFT code, PBEsol+U DFPT permittivity and Born charges with their ground state (18 atoms, 80 k-points, 96-point k-mesh for the field's response in a reduced basis, spin-polarised): 6.7 min on 16 vCPUs (AMD EPYC).", "phonopy, phonon spectrum and thermal properties from given force constants (18 atoms): 25 s on 4 vCPUs (Intel Xeon).", "phonopy, phonon density of states from given force constants (18 atoms): 8 s on 4 vCPUs (Intel Xeon).", "phonopy, phonon dispersion from given force constants (18 atoms): 2 s on 4 vCPUs (Intel Xeon).", "Together these used 853 vCPU-hours."]}}